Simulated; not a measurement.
{"title": "Infrared bands before and after a step. Co-reactant's ligand exchange, on α-cristobalite SiO₂(101) with 4.9 single silanols per nm²: first RuCpEt(CO)₂ binds at O–H and loses Et as C₂H₆; and in this step H₂O replaces the grafted group's Cp with OH, releasing CpH", "sort": "co-reactant's ligand exchange", "process": "Steps of this sort occur in a co-reactant's half-cycle of atomic layer deposition. These molecules and this surface are one of many combinations that were calculated for comparison, and need not be a working process.", "equation": "O–Ru(C₅H₅)(CO)₂* + H₂O → O–Ru(OH)(CO)₂* + CpH", "notation": "A star marks what is bound to the surface. The atoms before a grafted atom count the surface's hydrogens that its ligands have taken, and it may be bonded to more. Cp is cyclopentadienyl, Et is ethyl and CO is carbonyl.", "surface": "α-cristobalite SiO₂(101) with 4.9 single silanols per nm², carrying the product of O–H* + RuCpEt(CO)₂ → O–Ru(C₅H₅)(CO)₂* + C₂H₆. Its Ru atom is bonded to one O of the face's own", "molecules": ["RuCpEt(CO)₂, dicarbonyl(cyclopentadienyl)(ethyl)ruthenium", "H₂O, water", "CpH, cyclopentadiene"], "method": {"structures": "The slab was cut from the bulk crystal, with two sheets of tetrahedra. Its lowest layers are held at the bulk's places, and their cut bonds are capped with H. Its top was annealed with the learned potential PET-MAD-S 1.6, and r²SCAN+rVV10 then chose among several forms. The cell has r²SCAN+rVV10's own lattice constants. A learned potential (or in a few steps a rule) proposed the step's product, and r²SCAN+rVV10 in our DFT code relaxed it and the surface before the step. Lower forms may exist. The periodic cell is 12.86 by 12.86 Å at 99°, with about 10 Å of vacuum along z. For this record each method relaxed all but the 40 held atoms again, in that same cell, by our quasi-Newton optimiser on VASP's forces, to 0.015 eV/Å unless a doubt says otherwise.", "dft": "Plane-wave PAW DFT in VASP 6.6.1, with a cutoff of 520 eV, the Γ point alone, Gaussian smearing of 0.01 eV, a dipole correction, and no spin unless a note says so. A value is r²SCAN+rVV10's unless it names another method.", "vibrations": "Each method's force constants are from central differences of its forces, at ±0.03 Å, or ±0.015 Å for an H on C, N, O, F or another H. Only the atoms whose positions are listed move: the added and the reacting groups, some other groups whose bond to H the step stretches, shortens or turns, and some of the atoms that hold them. The others are held in place, and atoms that a translation of the slab relates share their constants.", "bands": "A band gathers nearby modes with one assignment, and gives their summed intensity and their mean wavenumber, weighted by the intensities of r²SCAN+rVV10's modes. Another method's modes, and those with every moving H replaced by D, are matched by overlap, and left out where that is poor. Modes under 300 cm⁻¹ aren't given, nor the slab's own, nor most that are dark because like groups move out of phase. A band's coupling is the kinetic energy that the held neighbours would have as free masses, as a share of its own. It's stated from 4%, where the band is less sure, and the band is left out from 8%, or from 30% for a ligand's own motion. Some that are given still lie among the slab's own phonons, and would mix with them.", "assignments": "Our code makes the assignments, by each bond's share of the potential energy and the bends' kinetic energies. Shares are rough for bends, and for bonds in a ring or a bridge, so a name with a share under half is unsure too. “On” lists a group's bonded neighbours, and a dash says nothing of a bond's order. Symmetric and antisymmetric compare a bridge's bonds to like atoms, and otherwise the like bonds of the atom that is named first. A skeletal bend changes the directions of the named atom's bonds to heavy atoms. Its share is scaled down above 1100 cm⁻¹, where such motion is mostly recoil. A group is called hydrogen-bonded if its H points towards a C, N, O or F within 2.2 Å, and weakly so within 2.6 Å. Those limits are 2.3 and 2.9 Å for a heavier chalcogen or halogen, and 1.8 and 2.05 Å for a hydride. A force constant is the Cartesian one between the bond's two atoms, along the bond, and not a valence one.", "intensities": "An intensity is the usual double-harmonic one, per mole of cells, for only the named directions of the field. The normal one is from the slope of the whole cell's dipole, so it includes the slab's screening, and is that for a field in the vacuum. That slope is found from the forces in fields of ±0.1 V/Å in PBEsol, and otherwise from the displacements. The in-plane one sums both directions, from PBEsol's Born charges by perturbation theory, with no dipole correction. These are rough on so few k-points, and what their sum misses zero by is taken off the slab's own heavy atoms.", "anharmonicity": "“With anharmonicity” is an estimate for stretches of H, which takes each bond as a Morse oscillator whose exponent is from DFT's forces at ±0.06 Å, with one exponent for all of a carbon's H. It's rough for hydrogen-bonded groups."}, "known_errors": ["Against 27 measured bands of groups on oxides and nitrides, mostly as powders or films, r²SCAN+rVV10's wavenumbers (with anharmonicity for stretches of H, and otherwise harmonic) are a median 1.5% off, or 27 cm⁻¹, with 11 too high. 25 are within 6%, and the worst is 9% off. Of 24 differences of 20 cm⁻¹ or more between like bands, 19 have the right sign, and their median error is 60%. 2 more measured bands couldn't be matched with a calculated one. 1 hadn't finished, and couldn't turn the verdict. That missed our marks, which were a median of 2.5%, nine in ten within 6%, four signs in five, and differences to 50%.", "Intensities weren't checked on surfaces. In 21 measured bands of 8 small gases, r²SCAN+rVV10's are a median 18% off, and lie between 0.7 and 1.6 times the measured ones, which are themselves unsure by 10 to 20%.", "On 10 structures, letting one more shell of atoms move moved the bands above 1200 cm⁻¹ by a median of under 0.1% (at most 0.9%), and moved or split the lower ones by a median 0.7% (at most 7.4%). The former's intensities of over 10 km/mol changed by a median of under 1% (at most 87%).", "On 10 structures, a cutoff of 800 eV with finer grids (or on a metal a finer k-mesh and semicore shells) moved the bands above 1200 cm⁻¹ by a median 0.4% (at most 0.9%), and moved or split the lower ones by a median 0.2% (at most 2.1%). The former's intensities of over 10 km/mol changed by a median 3% (at most 25%).", "Wavenumbers are unscaled, and are for this one structure at rest, with its periodic images moving in phase. Overtones, Fermi resonances, line widths, temperature, other conformers and sites, and coupling to groups that are held are all left out."], "before_the_step": {"moving_atoms": "RuSi₅C₇H₉O₇", "modes_given": "47 of 87", "bands": [{"assignment": "O–H stretch of weakly hydrogen-bonded OH on Si", "at": "O104", "modes": 1, "harmonic_per_cm": {"r²SCAN+rVV10": 3824, "rev-vdW-DF2": 3693, "PBEsol": 3686}, "with_anharmonicity_per_cm": 3636, "harmonic_with_D_per_cm": 2784, "bond_Å": {"r²SCAN+rVV10": 0.961, "rev-vdW-DF2": 0.971, "PBEsol": 0.973}, "force_constant_eV_per_Å2": 50.0, "hydrogen_bond": "2.29 Å from H to O"}, {"assignment": "O–H stretch of OH on Si", "at": "O107", "modes": 1, "harmonic_per_cm": {"r²SCAN+rVV10": 3790, "rev-vdW-DF2": 3647, "PBEsol": 3626}, "with_anharmonicity_per_cm": 3600, "harmonic_with_D_per_cm": 2760, "bond_Å": {"r²SCAN+rVV10": 0.963, "rev-vdW-DF2": 0.974, "PBEsol": 0.977}, "force_constant_eV_per_Å2": 49.4}, {"assignment": "O–H stretch of hydrogen-bonded OH on Si", "at": "O100", "modes": 1, "harmonic_per_cm": {"r²SCAN+rVV10": 3625, "rev-vdW-DF2": 3459, "PBEsol": 3390}, "with_anharmonicity_per_cm": 3418, "harmonic_with_D_per_cm": 2641, "bond_Å": {"r²SCAN+rVV10": 0.972, "rev-vdW-DF2": 0.985, "PBEsol": 0.99}, "force_constant_eV_per_Å2": 45.4, "hydrogen_bond": "2.18 Å from H to O"}, {"assignment": "O–H stretch of hydrogen-bonded OH on Si", "at": "O105", "modes": 1, "harmonic_per_cm": {"r²SCAN+rVV10": 3472, "rev-vdW-DF2": 3304, "PBEsol": 3216}, "with_anharmonicity_per_cm": 3241, "harmonic_with_D_per_cm": 2532, "bond_Å": {"r²SCAN+rVV10": 0.98, "rev-vdW-DF2": 0.993, "PBEsol": 0.999}, "force_constant_eV_per_Å2": 42.2, "hydrogen_bond": "2.02 Å from H to O"}, {"assignment": "C–H stretch of CH on two C and Ru", "at": "C113 C114 C115 C116 C117", "modes": 5, "harmonic_per_cm": {"r²SCAN+rVV10": 3238, "rev-vdW-DF2": 3157, "PBEsol": 3157}, "range_per_cm": [3217, 3245], "by_field_per_cm": {"normal": 3242, "in_plane": 3237}, "with_anharmonicity_per_cm": 3114, "harmonic_with_D_per_cm": 2403, "normal_intensity_km_per_mol": {"r²SCAN+rVV10": 7.7, "rev-vdW-DF2": 7.0, "PBEsol": 10}, "in_plane_intensity_km_per_mol": {"PBEsol": 49}, "bond_Å": {"r²SCAN+rVV10": 1.08, "rev-vdW-DF2": 1.089, "PBEsol": 1.091}, "force_constant_eV_per_Å2": 34.3}, {"assignment": "C–O stretch of CO on Ru", "at": "O126", "modes": 1, "harmonic_per_cm": {"r²SCAN+rVV10": 2098, "rev-vdW-DF2": 2038, "PBEsol": 2063}, "harmonic_with_D_per_cm": 2098, "normal_intensity_km_per_mol": {"r²SCAN+rVV10": 0.1, "rev-vdW-DF2": 0.3, "PBEsol": 0.0}, "bond_Å": {"r²SCAN+rVV10": 1.148, "rev-vdW-DF2": 1.157, "PBEsol": 1.155}, "force_constant_eV_per_Å2": 102.3}, {"assignment": "C–O stretch of CO on Ru", "at": "O124", "modes": 1, "harmonic_per_cm": {"r²SCAN+rVV10": 2035, "rev-vdW-DF2": 1978, "PBEsol": 1995}, "harmonic_with_D_per_cm": 2035, "bond_Å": {"r²SCAN+rVV10": 1.151, "rev-vdW-DF2": 1.16, "PBEsol": 1.16}, "force_constant_eV_per_Å2": 100.0}, {"assignment": "bend of CH on two C and Ru", "at": "C113 C114 C115 C116 C117", "share_percent": 56, "mixed_with": "C–C stretch of CH on two C and Ru (36%)", "modes": 2, "harmonic_per_cm": {"r²SCAN+rVV10": 1449, "rev-vdW-DF2": 1410, "PBEsol": 1408}, "normal_intensity_km_per_mol": {"r²SCAN+rVV10": 6.1, "rev-vdW-DF2": 6.1, "PBEsol": 7.0}, "in_plane_intensity_km_per_mol": {"PBEsol": 15}}, {"assignment": "C–C stretch of CH on two C and Ru", "at": "C114 C115 C116 C117", "share_percent": 66, "mixed_with": "bend of CH on two C and Ru (23%)", "modes": 2, "harmonic_per_cm": {"r²SCAN+rVV10": 1377, "rev-vdW-DF2": 1345, "PBEsol": 1354}, "harmonic_with_D_per_cm": 1332, "normal_intensity_km_per_mol": {"r²SCAN+rVV10": 0.5, "rev-vdW-DF2": 0.4, "PBEsol": 0.4}, "in_plane_intensity_km_per_mol": {"PBEsol": 5.6}, "bond_Å": {"r²SCAN+rVV10": 1.427, "rev-vdW-DF2": 1.433, "PBEsol": 1.431}, "force_constant_eV_per_Å2": 27.7}, {"assignment": "bend of CH on two C and Ru", "at": "C113 C114 C115 C116 C117", "modes": 1, "harmonic_per_cm": {"r²SCAN+rVV10": 1278, "rev-vdW-DF2": 1241, "PBEsol": 1225}, "harmonic_with_D_per_cm": 1003, "normal_intensity_km_per_mol": {"r²SCAN+rVV10": 0.0, "rev-vdW-DF2": 0.0, "PBEsol": 0.0}, "in_plane_intensity_km_per_mol": {"PBEsol": 0.5}}, {"assignment": "C–C stretch of CH on two C and Ru", "at": "C114 C115 C116 C117", "share_percent": 64, "modes": 1, "harmonic_per_cm": {"r²SCAN+rVV10": 1130, "rev-vdW-DF2": 1105, "PBEsol": 1115}, "harmonic_with_D_per_cm": 1070, "normal_intensity_km_per_mol": {"r²SCAN+rVV10": 0.9, "rev-vdW-DF2": 1.3, "PBEsol": 2.3}, "in_plane_intensity_km_per_mol": {"PBEsol": 0.6}, "bond_Å": {"r²SCAN+rVV10": 1.426, "rev-vdW-DF2": 1.432, "PBEsol": 1.43}, "force_constant_eV_per_Å2": 28.0}, {"assignment": "bend of OH on Si", "at": "O105", "share_percent": 76, "modes": 1, "harmonic_per_cm": {"r²SCAN+rVV10": 1090, "rev-vdW-DF2": 1085, "PBEsol": 1099}, "harmonic_with_D_per_cm": 817}, {"assignment": "bend of CH on two C and Ru", "at": "C113 C114 C115 C116 C117", "share_percent": 70, "mixed_with": "C–C stretch of CH on two C and Ru (18%)", "modes": 2, "harmonic_per_cm": {"r²SCAN+rVV10": 1080, "rev-vdW-DF2": 1052, "PBEsol": 1045}, "range_per_cm": [1073, 1081]}, {"assignment": "bend of CH on two C and Ru", "at": "C113 C114 C115 C116 C117", "share_percent": 53, "mixed_with": "C–C stretch of CH on two C and Ru (31%)", "modes": 2, "harmonic_per_cm": {"r²SCAN+rVV10": 1020, "rev-vdW-DF2": 992, "PBEsol": 991}, "range_per_cm": [1015, 1030], "harmonic_with_D_per_cm": 783}, {"assignment": "bend of OH on Si", "at": "O100", "share_percent": 60, "mixed_with": "bend of CH on two C and Ru (20%)", "modes": 1, "harmonic_per_cm": {"r²SCAN+rVV10": 1009, "rev-vdW-DF2": 1010, "PBEsol": 1030}, "harmonic_with_D_per_cm": 785}, {"assignment": "Si–O stretch of O on Ru and Si", "at": "O98", "modes": 1, "harmonic_per_cm": {"r²SCAN+rVV10": 1000, "rev-vdW-DF2": 962, "PBEsol": 966}, "harmonic_with_D_per_cm": 1001, "bond_Å": {"r²SCAN+rVV10": 1.601, "rev-vdW-DF2": 1.615, "PBEsol": 1.615}, "force_constant_eV_per_Å2": 29.4}, {"assignment": "bend of CH on two C and Ru", "at": "C113 C114 C115 C116 C117", "modes": 2, "harmonic_per_cm": {"r²SCAN+rVV10": 950, "rev-vdW-DF2": 920, "PBEsol": 921}, "range_per_cm": [936, 950], "harmonic_with_D_per_cm": 771}, {"assignment": "Si–O stretch of OH on Si", "at": "O100 O104 O105 O107", "share_percent": 65, "mixed_with": "motion of the slab's own bonds (18%); bend of OH on Si (15%)", "modes": 5, "harmonic_per_cm": {"r²SCAN+rVV10": 913, "rev-vdW-DF2": 884, "PBEsol": 894}, "range_per_cm": [889, 954], "harmonic_with_D_per_cm": 895, "bond_Å": {"r²SCAN+rVV10": 1.633, "rev-vdW-DF2": 1.648, "PBEsol": 1.644}, "force_constant_eV_per_Å2": 25.6}, {"assignment": "bend of OH on Si", "at": "O104", "share_percent": 53, "mixed_with": "Si–O stretch of OH on Si (29%); motion of the slab's own bonds (16%)", "modes": 1, "harmonic_per_cm": {"r²SCAN+rVV10": 878, "rev-vdW-DF2": 859, "PBEsol": 862}}, {"assignment": "bend of CH on two C and Ru", "at": "C113 C114 C115 C116 C117", "share_percent": 76, "mixed_with": "skeletal bend at CH on two C and Ru (14%)", "modes": 5, "harmonic_per_cm": {"r²SCAN+rVV10": 836, "rev-vdW-DF2": 812, "PBEsol": 810}, "range_per_cm": [824, 875], "by_field_per_cm": {"normal": 840, "in_plane": 835}, "harmonic_with_D_per_cm": 671}, {"assignment": "skeletal bend at CH on two C and Ru", "at": "C113 C114", "share_percent": 59, "modes": 2, "harmonic_per_cm": {"r²SCAN+rVV10": 616, "rev-vdW-DF2": 592, "PBEsol": 601}}, {"assignment": "skeletal bend at C on O and Ru", "at": "C123 C125", "share_percent": 35, "mixed_with": "skeletal bend at Ru on seven C and O (26%); skeletal bend at CH on two C and Ru (24%)", "modes": 2, "harmonic_per_cm": {"r²SCAN+rVV10": 589, "rev-vdW-DF2": 566, "PBEsol": 578}, "range_per_cm": [579, 594], "by_field_per_cm": {"normal": 580, "in_plane": 593}, "harmonic_with_D_per_cm": 568}, {"assignment": "torsion of OH on Si", "at": "O100", "coupling_percent": 7, "modes": 1, "harmonic_per_cm": {"r²SCAN+rVV10": 547, "rev-vdW-DF2": 568, "PBEsol": 611}, "harmonic_with_D_per_cm": 401}, {"assignment": "skeletal bend at C on O and Ru", "at": "C123 C125", "share_percent": 40, "mixed_with": "skeletal bend at Ru on seven C and O (29%); antisymmetric Ru–C stretch of C on O and Ru (18%)", "modes": 1, "harmonic_per_cm": {"r²SCAN+rVV10": 532, "rev-vdW-DF2": 515, "PBEsol": 532}, "harmonic_with_D_per_cm": 531, "normal_intensity_km_per_mol": {"r²SCAN+rVV10": 0.0, "rev-vdW-DF2": 0.4, "PBEsol": 0.2}}, {"assignment": "antisymmetric Ru–C stretch of C on O and Ru", "at": "C123 C125", "share_percent": 65, "modes": 1, "harmonic_per_cm": {"r²SCAN+rVV10": 502, "rev-vdW-DF2": 490, "PBEsol": 508}, "harmonic_with_D_per_cm": 498, "normal_intensity_km_per_mol": {"r²SCAN+rVV10": 2.0, "rev-vdW-DF2": 1.0, "PBEsol": 0.9}, "bond_Å": {"r²SCAN+rVV10": 1.862, "rev-vdW-DF2": 1.87, "PBEsol": 1.854}, "force_constant_eV_per_Å2": 12.4}, {"assignment": "symmetric Ru–C stretch of C on O and Ru", "at": "C123 C125", "share_percent": 79, "coupling_percent": 6, "modes": 1, "harmonic_per_cm": {"r²SCAN+rVV10": 494, "rev-vdW-DF2": 481, "PBEsol": 505}, "harmonic_with_D_per_cm": 492, "normal_intensity_km_per_mol": {"r²SCAN+rVV10": 0.0, "rev-vdW-DF2": 0.0, "PBEsol": 0.1}, "in_plane_intensity_km_per_mol": {"PBEsol": 0.6}, "bond_Å": {"r²SCAN+rVV10": 1.868, "rev-vdW-DF2": 1.876, "PBEsol": 1.861}, "force_constant_eV_per_Å2": 12.2}, {"assignment": "skeletal bend at C on O and Ru", "at": "C123 C125", "share_percent": 59, "mixed_with": "skeletal bend at Ru on seven C and O (28%)", "modes": 1, "harmonic_per_cm": {"r²SCAN+rVV10": 452, "rev-vdW-DF2": 435, "PBEsol": 447}, "harmonic_with_D_per_cm": 452}, {"assignment": "symmetric Ru–C stretch of CH on two C and Ru", "at": "C115 C116 C117", "share_percent": 64, "mixed_with": "skeletal bend at Ru on seven C and O (18%)", "coupling_percent": 5, "modes": 1, "harmonic_per_cm": {"r²SCAN+rVV10": 310, "rev-vdW-DF2": 304, "PBEsol": 313}, "harmonic_with_D_per_cm": 295, "bond_Å": {"r²SCAN+rVV10": 2.289, "rev-vdW-DF2": 2.293, "PBEsol": 2.272}, "force_constant_eV_per_Å2": 3.6}], "strongest_left_out_for_their_coupling": ["torsion of OH on Si", "Ru–O stretch of O on Ru and Si", "Ru–C stretch of CH on two C and Ru", "antisymmetric Ru–C stretch of CH on two C and Ru"]}, "after_the_step": {"moving_atoms": "RuSi₅C₂H₅O₈", "modes_given": "25 of 63", "bands": [{"assignment": "O–H stretch of OH on Ru", "at": "O127", "modes": 1, "harmonic_per_cm": {"r²SCAN+rVV10": 3814, "rev-vdW-DF2": 3685, "PBEsol": 3716}, "with_anharmonicity_per_cm": 3625, "harmonic_with_D_per_cm": 2778, "bond_Å": {"r²SCAN+rVV10": 0.961, "rev-vdW-DF2": 0.971, "PBEsol": 0.971}, "force_constant_eV_per_Å2": 50.4}, {"assignment": "O–H stretch of weakly hydrogen-bonded OH on Si", "at": "O104", "modes": 1, "harmonic_per_cm": {"r²SCAN+rVV10": 3712, "rev-vdW-DF2": 3556, "PBEsol": 3538}, "with_anharmonicity_per_cm": 3517, "harmonic_with_D_per_cm": 2702, "bond_Å": {"r²SCAN+rVV10": 0.968, "rev-vdW-DF2": 0.98, "PBEsol": 0.983}, "force_constant_eV_per_Å2": 47.3, "hydrogen_bond": "2.41 Å from H to O"}, {"assignment": "O–H stretch of hydrogen-bonded OH on Si", "at": "O107", "modes": 1, "harmonic_per_cm": {"r²SCAN+rVV10": 3629, "rev-vdW-DF2": 3469, "PBEsol": 3386}, "with_anharmonicity_per_cm": 3419, "harmonic_with_D_per_cm": 2644, "normal_intensity_km_per_mol": {"r²SCAN+rVV10": 0.1, "rev-vdW-DF2": 0.1, "PBEsol": 0.0}, "bond_Å": {"r²SCAN+rVV10": 0.972, "rev-vdW-DF2": 0.984, "PBEsol": 0.99}, "force_constant_eV_per_Å2": 45.6, "hydrogen_bond": "2.09 Å from H to O"}, {"assignment": "O–H stretch of hydrogen-bonded OH on Ru and Si", "at": "O105", "modes": 1, "harmonic_per_cm": {"r²SCAN+rVV10": 3594, "rev-vdW-DF2": 3460, "PBEsol": 3343}, "with_anharmonicity_per_cm": 3394, "harmonic_with_D_per_cm": 2616, "bond_Å": {"r²SCAN+rVV10": 0.974, "rev-vdW-DF2": 0.986, "PBEsol": 0.994}, "force_constant_eV_per_Å2": 43.9, "hydrogen_bond": "2.04 Å from H to O"}, {"assignment": "O–H stretch of hydrogen-bonded OH on Si", "at": "O100", "modes": 1, "harmonic_per_cm": {"r²SCAN+rVV10": 2713, "rev-vdW-DF2": 2635, "PBEsol": 2526}, "harmonic_with_D_per_cm": 1988, "bond_Å": {"r²SCAN+rVV10": 1.017, "rev-vdW-DF2": 1.028, "PBEsol": 1.038}, "force_constant_eV_per_Å2": 26.7, "hydrogen_bond": "1.50 Å from H to O"}, {"assignment": "C–O stretch of CO on Ru", "at": "O124 O126", "modes": 1, "harmonic_per_cm": {"r²SCAN+rVV10": 2140, "rev-vdW-DF2": 2077, "PBEsol": 2100}, "harmonic_with_D_per_cm": 2141, "bond_Å": {"r²SCAN+rVV10": 1.146, "rev-vdW-DF2": 1.155, "PBEsol": 1.155}, "force_constant_eV_per_Å2": 103.9}, {"assignment": "C–O stretch of CO on Ru", "at": "O124 O126", "modes": 1, "harmonic_per_cm": {"r²SCAN+rVV10": 2070, "rev-vdW-DF2": 2008, "PBEsol": 2030}, "harmonic_with_D_per_cm": 2070, "bond_Å": {"r²SCAN+rVV10": 1.146, "rev-vdW-DF2": 1.156, "PBEsol": 1.155}, "force_constant_eV_per_Å2": 103.5}, {"assignment": "bend of OH on Si", "at": "O100", "modes": 1, "harmonic_per_cm": {"r²SCAN+rVV10": 1256, "rev-vdW-DF2": 1228, "PBEsol": 1258}, "harmonic_with_D_per_cm": 911, "normal_intensity_km_per_mol": {"r²SCAN+rVV10": 0.7, "rev-vdW-DF2": 0.7, "PBEsol": 1.3}}, {"assignment": "bend of OH on Ru and Si", "at": "O105", "modes": 1, "harmonic_per_cm": {"r²SCAN+rVV10": 1076, "rev-vdW-DF2": 1046, "PBEsol": 1048}}, {"assignment": "torsion of OH on Si", "at": "O100", "share_percent": 51, "mixed_with": "bend of OH on Ru (16%)", "modes": 1, "harmonic_per_cm": {"r²SCAN+rVV10": 1033, "rev-vdW-DF2": 996}, "harmonic_with_D_per_cm": 745}, {"assignment": "bend of OH on Si", "at": "O107", "share_percent": 44, "mixed_with": "Si–O stretch of O on Ru and Si (21%); motion of the slab's own bonds (15%)", "modes": 1, "harmonic_per_cm": {"r²SCAN+rVV10": 1021}}, {"assignment": "Si–O stretch of O on Ru and Si", "at": "O98", "share_percent": 50, "modes": 1, "harmonic_per_cm": {"r²SCAN+rVV10": 1014, "rev-vdW-DF2": 978, "PBEsol": 981}, "bond_Å": {"r²SCAN+rVV10": 1.598, "rev-vdW-DF2": 1.611, "PBEsol": 1.612}, "force_constant_eV_per_Å2": 29.5}, {"assignment": "bend of OH on Si", "at": "O104", "share_percent": 61, "mixed_with": "Si–O stretch of OH on Si (20%); motion of the slab's own bonds (18%)", "modes": 1, "harmonic_per_cm": {"r²SCAN+rVV10": 979, "rev-vdW-DF2": 970, "PBEsol": 976}}, {"assignment": "Si–O stretch of OH on Si", "at": "O100", "modes": 1, "harmonic_per_cm": {"r²SCAN+rVV10": 977, "rev-vdW-DF2": 943, "PBEsol": 953}, "harmonic_with_D_per_cm": 973, "bond_Å": {"r²SCAN+rVV10": 1.612, "rev-vdW-DF2": 1.625, "PBEsol": 1.623}, "force_constant_eV_per_Å2": 27.8}, {"assignment": "Si–O stretch of OH on Si", "at": "O104 O107", "share_percent": 77, "modes": 2, "harmonic_per_cm": {"r²SCAN+rVV10": 925, "rev-vdW-DF2": 894, "PBEsol": 906}, "range_per_cm": [920, 927], "harmonic_with_D_per_cm": 933, "bond_Å": {"r²SCAN+rVV10": 1.626, "rev-vdW-DF2": 1.639, "PBEsol": 1.636}, "force_constant_eV_per_Å2": 27.0}, {"assignment": "bend of OH on Ru", "at": "O127", "share_percent": 75, "mixed_with": "torsion of OH on Si (18%)", "modes": 1, "harmonic_per_cm": {"r²SCAN+rVV10": 841, "rev-vdW-DF2": 818, "PBEsol": 819}, "harmonic_with_D_per_cm": 638}, {"assignment": "Si–O stretch of OH on Ru and Si", "at": "O105", "modes": 1, "harmonic_per_cm": {"r²SCAN+rVV10": 833, "rev-vdW-DF2": 800, "PBEsol": 816}, "bond_Å": {"r²SCAN+rVV10": 1.675, "rev-vdW-DF2": 1.69, "PBEsol": 1.684}, "force_constant_eV_per_Å2": 18.6}, {"assignment": "Ru–C stretch of C on O and Ru", "at": "C123", "share_percent": 72, "modes": 1, "harmonic_per_cm": {"r²SCAN+rVV10": 578, "rev-vdW-DF2": 569, "PBEsol": 589}, "harmonic_with_D_per_cm": 574, "normal_intensity_km_per_mol": {"r²SCAN+rVV10": 1.6, "rev-vdW-DF2": 1.0, "PBEsol": 0.7}, "bond_Å": {"r²SCAN+rVV10": 1.794, "rev-vdW-DF2": 1.8, "PBEsol": 1.785}, "force_constant_eV_per_Å2": 20.5}, {"assignment": "torsion of OH on Si", "at": "O107", "share_percent": 72, "coupling_percent": 6, "modes": 1, "harmonic_per_cm": {"r²SCAN+rVV10": 558, "rev-vdW-DF2": 574}, "harmonic_with_D_per_cm": 407, "normal_intensity_km_per_mol": {"r²SCAN+rVV10": 0.9, "rev-vdW-DF2": 1.5}}, {"assignment": "skeletal bend at C on O and Ru", "at": "C123 C125", "share_percent": 35, "mixed_with": "skeletal bend at Ru on two C and three O (29%)", "modes": 2, "harmonic_per_cm": {"r²SCAN+rVV10": 553, "rev-vdW-DF2": 535, "PBEsol": 546}, "range_per_cm": [527, 556], "harmonic_with_D_per_cm": 550, "normal_intensity_km_per_mol": {"r²SCAN+rVV10": 1.8, "rev-vdW-DF2": 1.0, "PBEsol": 1.4}}, {"assignment": "antisymmetric Ru–C stretch of C on O and Ru", "at": "C125", "share_percent": 60, "coupling_percent": 12, "modes": 1, "harmonic_per_cm": {"r²SCAN+rVV10": 537, "rev-vdW-DF2": 525, "PBEsol": 544}, "harmonic_with_D_per_cm": 535, "normal_intensity_km_per_mol": {"r²SCAN+rVV10": 0.6, "rev-vdW-DF2": 0.0, "PBEsol": 0.0}, "bond_Å": {"r²SCAN+rVV10": 1.826, "rev-vdW-DF2": 1.832, "PBEsol": 1.819}, "force_constant_eV_per_Å2": 17.3}, {"assignment": "Ru–O stretch of OH on Ru", "at": "O127", "share_percent": 54, "mixed_with": "skeletal bend at C on O and Ru (20%); skeletal bend at Ru on two C and three O (16%)", "coupling_percent": 5, "modes": 1, "harmonic_per_cm": {"r²SCAN+rVV10": 503, "rev-vdW-DF2": 486, "PBEsol": 499}, "harmonic_with_D_per_cm": 496, "bond_Å": {"r²SCAN+rVV10": 2.04, "rev-vdW-DF2": 2.048, "PBEsol": 2.038}, "force_constant_eV_per_Å2": 10.4}, {"assignment": "skeletal bend at C on O and Ru", "at": "C123 C125", "share_percent": 43, "mixed_with": "skeletal bend at Ru on two C and three O (29%); torsion of OH on Si (19%)", "coupling_percent": 5, "modes": 1, "harmonic_per_cm": {"r²SCAN+rVV10": 468, "rev-vdW-DF2": 468}, "harmonic_with_D_per_cm": 463}], "strongest_left_out_for_their_coupling": ["bend of OH on Ru and Si", "torsion of OH on Ru", "Ru–O stretch of OH on Ru and Si", "Ru–O stretch of O on Ru and Si", "skeletal bend at Ru on two C and three O", "torsion of OH on Si"]}, "difference_spectrum": {"about": "r²SCAN+rVV10's harmonic spectrum of the moving groups alone, after the step less before, for a field along the normal, with Gaussian lines 20 cm⁻¹ wide at half height. These are its largest peaks above 1150 cm⁻¹ that come from the bands given, each as the km/mol of one line of the same height. A band that only shifts makes a loss beside a gain, though one of the two can be too low or too weak to be listed. Gases aren't included. Nor are any groups that were held, whose intensities can change by as much or more, as an adsorbate screens or turns them.", "peaks": [{"per_cm": 3826, "mostly": "O–H stretch of weakly hydrogen-bonded OH on Si"}, {"per_cm": 3807, "mostly": "O–H stretch of OH on Ru"}, {"per_cm": 3712, "mostly": "O–H stretch of weakly hydrogen-bonded OH on Si"}, {"per_cm": 3625, "mostly": "O–H stretch of hydrogen-bonded OH on Si"}, {"per_cm": 3594, "mostly": "O–H stretch of hydrogen-bonded OH on Ru and Si"}, {"per_cm": 3472, "mostly": "O–H stretch of hydrogen-bonded OH on Si"}, {"per_cm": 3244, "loss": 6.5, "mostly": "C–H stretch of CH on two C and Ru"}, {"per_cm": 2713, "mostly": "O–H stretch of hydrogen-bonded OH on Si"}, {"per_cm": 2140, "mostly": "C–O stretch of CO on Ru"}, {"per_cm": 2070, "mostly": "C–O stretch of CO on Ru"}, {"per_cm": 2035, "mostly": "C–O stretch of CO on Ru"}, {"per_cm": 1449, "loss": 6.1, "mostly": "bend of CH on two C and Ru"}], "held_groups": "By PBEsol's forces in fields of ±0.1 V/Å, and with each bond as a local mode, the held bonds' stretches' summed normal intensity goes from 19 to 22 km/mol for 3 O–H."}, "run_times": ["r²SCAN+rVV10 relaxation in VASP, after a rough warm-up in PBEsol, 2 runs (118 to 126 atoms): 3,520 to 3,584 s each on 32 vCPUs (AMD EPYC, Intel Xeon).", "r²SCAN+rVV10 force constants and dipole derivatives by finite differences in VASP, after a rough warm-up in PBEsol, 20 runs (118 to 126 atoms): 1,120 to 8,425 s each on 32 vCPUs (AMD EPYC, Intel Xeon).", "rev-vdW-DF2 relaxation in VASP, after a rough warm-up in PBEsol, 2 runs (118 to 126 atoms): 3,942 to 4,519 s each on 16 vCPUs (AMD EPYC, Intel Xeon).", "rev-vdW-DF2 force constants and dipole derivatives by finite differences in VASP, after a rough warm-up in PBEsol, 15 runs (118 to 126 atoms): 1,283 to 10,578 s each on 16 vCPUs (AMD EPYC, Intel Xeon).", "PBEsol relaxation in VASP, after a rough warm-up in PBEsol, 2 runs (118 to 126 atoms): 2,355 to 2,435 s each on 16 vCPUs (AMD EPYC).", "PBEsol force constants and dipole derivatives by finite differences in VASP, after a rough warm-up in PBEsol, 15 runs (118 to 126 atoms): 744 to 6,398 s each on 16 vCPUs (AMD EPYC, Intel Xeon).", "PBEsol Born charges by perturbation theory in VASP, after a rough warm-up in PBEsol, 2 runs (118 to 126 atoms): 1,931 to 8,004 s each on 16 vCPUs (AMD EPYC, Intel Xeon).", "PBEsol forces in two fields along the normal in VASP, after a rough warm-up in PBEsol, 2 runs (118 to 126 atoms): 462 to 642 s each on 16 vCPUs (AMD EPYC)."]}